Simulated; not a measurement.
{"property": "XPS core-level shifts at a defect", "host": "Hf₀.₅Zr₀.₅O₂ in hafnia's polar orthorhombic form, with Hf and Zr in alternate (001) planes", "formula": "HfZrO4", "space_group": "Pc", "defect": "Mg on a site of Hf next to a vacancy of O", "symbol": "Mg_Hf–v_O(0)", "charge": 0, "series": ["Core-level shifts of Mg in Hf₀.₅Zr₀.₅O₂ in hafnia's polar orthorhombic form, with Hf and Zr in alternate (001) planes", "Core-level shifts of the host's atoms around a guest on a site of Hf next to a vacancy of O in Hf₀.₅Zr₀.₅O₂ in hafnia's polar orthorhombic form, with Hf and Zr in alternate (001) planes"], "method": "Every value is calculated by DFT, and not measured, in the plane-wave PAW program VASP 6.6.1. The cell has 144 sites, on a lattice from r²SCAN in our DFT code, with one mean-value k-point, a cutoff of 410 eV and the PAW files Hf_sv_GW, Mg_GW, O and Zr_sv. The start is the lowest state of this charge in an earlier search of many sites, shapes and spins, in r²SCAN and HSE06. Its relaxation is in the meta-GGA r²SCAN, as a closed shell. That state's bonds, charges and core levels are used to choose at most three atoms, within 5.5 Å of the defect. On that structure, r²SCAN, the screened hybrid HSE06 and the GGA PBEsol give each one's binding energy as the difference of two total energies (ΔSCF), without and with a whole core hole. Its electron leaves the cell, the valence electrons relax, and the atoms and the other core electrons are held. The hole has no spin, and there is no spin–orbit coupling. Such an energy holds a constant of the PAW file, so only its shift is given, from a reference in the same supercell. Our own code aligns each cell with the perfect one by its far atoms' core levels, and takes out the potential of a charged defect's images, as Kumagai and Oba's point charges (Phys. Rev. B 89, 195205) in the crystal's calculated static permittivity. Bader charges are from critic2, with the smooth valence density summed in the whole density's basins, so they can differ from all-electron ones. The warm-ups start from neutral atoms' density, which in a charged cell draws a harmless warning from VASP's mixer (BRMIX).", "definitions": "A positive shift is to a higher binding energy. It's that between two peaks of one sample, with one Fermi level, in the limit of few defects. A defect that moves the Fermi level also moves all the peaks together, which isn't counted. A charged defect's own potential is counted, with no screening by free carriers or by a nearby defect of the other sign. The initial-state part is from the Kohn–Sham core level in the ground state, and the screening part is the rest, which is negative where the electrons screen the hole better than at the reference. The final state is the one that an SCF with a closed shell reached, and there are no satellites, widths or intensities. Few atoms lie beside a dilute defect, so a shift doesn't show that its peak could be seen. A small v is a vacancy.", "lab_check": "This method missed its lab check, whose mark was a mean miss of 25%. On 36 shifts of a host's atom with one or two known bonds changed, r²SCAN's mean miss was 0.63 eV, or 56% of the measured shifts' mean size (59% in HSE06 and 52% in PBEsol). Of the 34 that were measured at 0.3 eV or more, it gave 33 the right sign and 1 almost no shift, but it gave the smaller shift of Si–H in silicon the wrong sign. All are lines of O, C, Si, Ge or As, so no metal's line was checked, and none was measured at a lone defect in a bulk crystal. They are of the same bond at a surface, at an interface or in a film, where its strain, screening and charge differ. Our shift was too large in 13 of the 14 where our defect was charged (mostly O–H), and too small in 15 of the 22 where it was neutral. On 6 shifts between two forms of a guest, mostly in heavily doped or implanted samples, r²SCAN's mean miss was 2.55 eV (89%), with every sign right. Most of that miss is from two shifts in SiO₂ between forms of opposite charge, which it made about 2.5 times too large.", "known_error": "In our tests in r²SCAN, a cell about twice as large moved 35 shifts at 16 charged defects by a mean 0.02 eV (1.5% of their mean size) and at most 0.08, and 12 shifts at 6 neutral ones by a mean 0.04 eV (6%) and at most 0.15, at a deep defect in silicon. A cutoff of 600 eV with harder PAW files for the light elements moved 20 shifts by a mean 0.01 eV (0.7%). Like atoms' core levels in the perfect cells differ by up to 0.04 eV, and mostly by under 0.01, so a shift of under 0.1 eV means little. Searching 61 defects again, with three times the random moves, found a lower state at 7 of their 183 stable charges (4%).", "notes": ["In our test on one pair of gas molecules, the frozen core of this PAW file for Mg made the Mg 2p shift 13% larger than all-electron ΔSCF's in PySCF.", "In our tests on a few gas molecules, this PAW file for Hf, with its frozen core, made Hf 4f shifts from the HfO₂ molecule's line about 0.3 eV (19%) larger than all-electron ΔSCF's in PySCF."], "lines": [{"line": "Mg 2p", "atom": "Mg1", "which": "the defect's own Mg", "neighbours_in_r²SCAN": "6 O at 2.04 to 2.42 Å", "Bader_charge_in_r²SCAN_e": 1.7, "against": "the line of Mg_Hf(-2) in the same crystal", "shift_eV": {"r²SCAN": 0.44, "HSE06": 0.46, "PBEsol": 0.42}, "agreement_between_methods": "The three methods agree on the sign. They span 0.04 eV, or 9% of their mean size.", "parts_in_r²SCAN_eV": {"initial_state": 0.48, "screening": -0.04}, "alignment_and_images_included_in_r²SCAN_eV": 0.25, "reference_sites_in_r²SCAN": [{"neighbours": "7 O at 2.06 to 2.52 Å", "Bader_charge_e": 1.71}]}, {"line": "O 1s", "atom": "O5", "which": "the O whose bonds the defect changes most, or one of several such, which is on or near a site of its own, 2.1 Å from the nearest part of the defect", "neighbours_in_r²SCAN": "2 Zr at 2.09 to 2.22 Å, 1 Mg at 2.12 Å and 1 Hf at 2.15 Å", "Bader_charge_in_r²SCAN_e": -1.38, "against": "the line of O on the same kind of site in the perfect crystal", "shift_eV": {"r²SCAN": -0.44, "HSE06": -0.47, "PBEsol": -0.43}, "shift_from_the_mean_line_of_all_its_sites_eV": {"r²SCAN": -0.22, "HSE06": -0.23, "PBEsol": -0.2}, "agreement_between_methods": "The three methods agree on the sign. They span 0.04 eV, or 9% of their mean size.", "parts_in_r²SCAN_eV": {"initial_state": -0.51, "screening": 0.07}, "alignment_and_images_included_in_r²SCAN_eV": -0.13, "reference_sites_in_r²SCAN": [{"share": 0.25, "neighbours": "2 Hf at 2.12 to 2.24 Å and 2 Zr at 2.15 to 2.26 Å", "Bader_charge_e": -1.34, "shift_from_the_mean_eV": 0.21}, {"is_this_atom's": true, "share": 0.25, "neighbours": "2 Hf at 2.13 to 2.25 Å and 2 Zr at 2.13 to 2.26 Å", "Bader_charge_e": -1.34, "shift_from_the_mean_eV": 0.23}, {"share": 0.25, "neighbours": "2 Hf at 2.04 to 2.13 Å and 1 Zr at 2.17 Å", "Bader_charge_e": -1.32, "shift_from_the_mean_eV": -0.22}, {"share": 0.25, "neighbours": "2 Zr at 2.04 to 2.16 Å and 1 Hf at 2.13 Å", "Bader_charge_e": -1.32, "shift_from_the_mean_eV": -0.22}]}, {"line": "Hf 4f", "atom": "Hf8", "which": "the Hf whose bonds the defect changes most, or one of several such, which is on or near a site of its own, 2.4 Å from the nearest part of the defect", "neighbours_in_r²SCAN": "6 O at 2.00 to 2.23 Å", "Bader_charge_in_r²SCAN_e": 2.6, "against": "the line of Hf in the perfect crystal", "shift_eV": {"r²SCAN": 0.01, "HSE06": 0.03, "PBEsol": 0.02}, "agreement_between_methods": "The three methods agree that it's within 0.1 eV of zero. They span 0.02 eV.", "parts_in_r²SCAN_eV": {"initial_state": -0.01, "screening": 0.02}, "alignment_and_images_included_in_r²SCAN_eV": -0.13, "reference_sites_in_r²SCAN": [{"neighbours": "7 O at 2.04 to 2.25 Å", "Bader_charge_e": 2.66}]}], "structure_in_r²SCAN": {"shape": "One Mg lies 0.31 Å from a 7-fold site of Hf, with 6 O at 2.04 to 2.42 Å. A 3-fold site of O is empty, 2.34 Å from the Mg. The empty site of O is of kind 3 of 4, which has 2 Hf at 2.04 to 2.13 Å and 1 Zr at 2.17 Å in the perfect crystal.", "largest_force_eV_per_Å": 0.03, "triplet_above_the_closed_shell_at_this_structure_and_k_point_eV": 4.29, "nearest_and_most_shifted_atoms": {"columns": "atom, x, y and z (Å from the defect's middle), Bader charge (e), and initial-state shift (eV; Hf 4f, Mg 2p, O 1s and Zr 3d) from its own site in the perfect crystal, or for one of the defect's own atoms from its reference", "rows": ["Mg1 0.530 -0.943 0.443 +1.70 +0.48", "O2 1.666 -2.170 1.609 -1.36 -0.35", "O3 -1.008 -1.754 1.534 -1.36 -0.44", "O4 1.879 0.359 -0.507 -1.38 -0.11", "O5 1.489 -2.183 -0.982 -1.38 -0.51", "O6 0.900 0.251 2.160 -1.34 -0.39", "O7 -1.211 2.977 -0.972 -1.37 +0.40", "Hf8 -2.457 2.023 0.377 +2.60 -0.01", "Zr9 0.117 2.033 -2.433 +2.63 +0.07", "O10 -1.223 -1.722 -1.034 -1.35 -0.30", "O11 -3.055 0.305 -0.472 -1.33 +0.15", "O12 -1.695 0.936 1.968 -1.33 +0.18", "O13 -1.684 0.970 -2.976 -1.33 +0.01", "O14 1.367 2.963 -1.023 -1.35 +0.09", "O15 0.876 0.278 -3.046 -1.31 +0.01", "O16 -1.062 3.336 1.525 -1.35 +0.02", "O17 -3.707 2.997 1.591 -1.32 +0.29", "Zr18 -2.587 4.322 -2.226 +2.67 +0.31"]}, "references": {"Mg_Hf(-2)": "One Mg lies on a 7-fold site of Hf, with 7 O at 2.06 to 2.52 Å."}, "primitive_cell_Å": ["0.0000 5.0511 0.0000", "-0.0077 0.0000 5.0781", "5.2654 0.0000 -0.0080"], "supercell_matrix": [[-2, 1, -1], [1, -2, -1], [-1, -2, 1]], "nearest_image_Å": 12.5}, "run_times": ["r²SCAN relaxation in VASP, with core levels and a triplet's single point, 2 runs (143 to 144 atoms): 909 to 1,176 s each on 16 vCPUs (AMD EPYC).", "r²SCAN relaxation of the perfect cell in VASP, with core levels (144 atoms): 748 s on 16 vCPUs (AMD EPYC).", "r²SCAN single point in VASP, and its Bader charges in critic2, 3 runs (143 to 144 atoms): 228 to 243 s each on 16 vCPUs (AMD EPYC, Intel Xeon).", "r²SCAN single points without a core hole and with each, in VASP, from a semilocal warm-up, 4 runs (143 to 144 atoms): 438 to 1,099 s each on 16 vCPUs (AMD EPYC).", "HSE06 single point without a core hole, in VASP, from a semilocal warm-up, 3 runs (143 to 144 atoms): 1,006 to 1,480 s each on 16 vCPUs (AMD EPYC).", "HSE06 single point with a core hole, in VASP, from a semilocal warm-up, 9 runs (143 to 144 atoms): 953 to 2,092 s each on 16 vCPUs (AMD EPYC, Intel Xeon).", "PBEsol single points without a core hole and with each, in VASP, from a semilocal warm-up, 4 runs (143 to 144 atoms): 208 to 668 s each on 16 vCPUs (AMD EPYC).", "PBEsol single point without a core hole, in VASP, from a semilocal warm-up (144 atoms): 122 s on 16 vCPUs (AMD EPYC)."]}